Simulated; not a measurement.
{"formula": "K3CoBr5", "space_group": "I4/mcm", "property": "orbital make-up of the electronic states", "method": {"name": "r²SCAN+U+rVV10 (U = 2.3 eV on Co), with Löwdin's projections of the states", "program": "our DFT code", "known_error": "In our tests on eleven compounds of Cr to Ni, VASP's U, which acts on other orbitals than our DFT code's, gave the d states 1 to 9 points more of the valence edge, in one made the lowest empty state another band's, and moved the d states' centre up by up to 0.4 eV and the anion's p down by up to 0.6 in the five where those were compared, while another choice of orbitals often changes a share by 10 to 60% of itself."}, "notes": ["Our DFT code projects the states on free atoms' orbitals, made orthogonal by Löwdin's method, and our own script averages over energy, so counts and shares are approximate.", "A shell's centre is the mean energy of the middle 80% of its filled states, over all its element's atoms, and its marks are the means around their 10% and 90% points. Its count includes its share of the bonds, so a formally empty shell has one too.", "Energies are from the valence-band top, and states are counted down to −12 eV, or −17 for K 3p and Br 4p. A shell may have gaps between its marks, so its centre is a mean and needn't be a level. Weight in a distant band can pull a mark far out, and the centre too.", "The U lowers the filled states of the shell that it acts on and raises the empty ones, so these figures depend on its size.", "The shares of the highest filled and the lowest empty state are means over any states that are degenerate with them. Those within 0.3 eV can differ, since a flatter band nearby can outweigh that state.", "The rest of the states lies in shells that aren't named, such as most elements' outer s, or in no orbital, as between the atoms. Most metals' empty p shells aren't projected on, so their neighbours' counts and shares take in part of that weight.", "These states are calculated without spin–orbit coupling, which would split Br 4p.", "The remaining notes are on the crystal's structure and ground state.", "In our tests on five chlorides and bromides, the gap in r²SCAN with a U was up to 1.5 eV too narrow.", "r²SCAN+U+rVV10 can choose the wrong magnetic order, or give one to a crystal that really has none."], "caution": "The crystal's structure or ground state is in some doubt; see the notes after the results.", "structure": {"cell": {"a": 8.715, "c": 14.709}, "sites": [["K", "4a", 0, 0, 0.25], ["K", "8h", 0.1559, 0.6559, 0], ["Co", "4b", 0, 0.5, 0.25], ["Br", "4c", 0, 0, 0], ["Br", "16l", 0.1524, 0.6524, 0.3516]], "relaxed_in": "r²SCAN+U+rVV10 (U = 2.3 eV on Co)", "starting_structure": "a calculated one from the Alexandria database"}, "values": {"filled_shells": {"K 3p": {"electrons_per_atom": 6.0, "centre_eV": -12.35, "lower_mark_eV": -12.6, "upper_mark_eV": -12.1}, "Co 3d": {"electrons_per_atom": 7.3, "centre_eV": -3.45, "lower_mark_eV": -5.0, "upper_mark_eV": -0.9}, "Br 4p": {"electrons_per_atom": 5.7, "centre_eV": -1.52, "lower_mark_eV": -3.1, "upper_mark_eV": -0.3}}, "shares_within_0.3_eV_of_the_valence_band_top_percent": {"Br 4p": 96, "Co 3d": 2, "the rest": 2}, "shares_within_0.3_eV_of_the_conduction_band_bottom_percent": {"Co 3d": 84, "Br 4p": 11, "the rest": 5}, "shares_of_the_highest_filled_state_percent": {"Br 4p": 100}, "shares_of_the_lowest_empty_state_percent": {"Co 3d": 86, "Br 4p": 8, "the rest": 6}}, "ground_state": {"method": "r²SCAN+U+rVV10", "program": "our DFT code", "energy_above_hull_meV_per_atom": 5, "magnetic_order": "antiferromagnetic", "kind_of_order_is_decided_in_this_method": false}, "notes_on_the_results": {"notes": ["The highest energy at which K 3p holds most of the states is −11.88 eV, and the next band begins 6.90 eV above that.", "The remaining notes are on the crystal's structure and ground state.", "The magnetic order is undecided, since the lowest states are too close to rank with confidence.", "The gap depends on the order: in r²SCAN+U+rVV10 and on the same k-points, another state, with a net moment of 3.0 μB per formula unit, has a gap that is 0.10 eV narrower.", "The electrons with a U may settle in several states, and this is the lowest that a search found in this cell."]}, "run_times": {"this_property": ["Our DFT code, r²SCAN+U+rVV10 single point with density of states (18 atoms, 4×4×4 k-mesh, 8×8×8 k-mesh for the density of states, spin-polarised): 2.6 min on 16 vCPUs (Intel Xeon)."]}}